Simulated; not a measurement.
{"formula": "CaPd5Sn", "space_group": "P4/mmm", "property": "plasma frequency and Fermi velocity", "method": {"name": "r²SCAN", "program": "The DFT code and BoltzTraP2 26.3.1", "known_error": "In our tests on 28 metals, its plasma frequencies missed the measured ones by 13% in the median and were mostly too high, most of all in the magnets Fe and FeSn, at 1.7 and 2.6 times the measured."}, "notes": ["BoltzTraP2 interpolated the bands from 160 irreducible k-points. The sums over the Fermi surface are at 300 K, without spin–orbit coupling. The plasma frequency is Drude's, unscreened. All electrons are taken to have one mean free path λ, which isn't calculated. Correlations that make electrons heavier are left out."], "structure": {"cell": {"a": 4.108, "c": 7.459}, "sites": [["Ca", "1a", 0, 0, 0], ["Pd", "1c", 0.5, 0.5, 0], ["Pd", "4i", 0, 0.5, 0.2776], ["Sn", "1d", 0.5, 0.5, 0.5]], "relaxed_in": "r²SCAN", "starting_structure": "a calculated one from the Alexandria database"}, "values": {"plasma_frequency_eV": 4.61, "rms_fermi_velocity_1e5_m_per_s": 7.19, "resistivity_times_mean_free_path_1e-16_ohm_m2": 17.3, "lowest_plasma_frequency_eV": 4.47, "highest_plasma_frequency_eV": 4.87, "resistivity_times_mean_free_path_along_best_axis_1e-16_ohm_m2": 15.3, "resistivity_times_mean_free_path_along_worst_axis_1e-16_ohm_m2": 18.5}, "ground_state": {"method": "r²SCAN", "program": "dft", "energy_above_hull_meV_per_atom": 87, "magnetic_order": "none"}, "notes_on_the_results": {"notes": ["The plasma frequency is 4.47 eV in the ab plane and 4.87 along c, with a root mean square of 4.61. On their own k-mesh, these sums have 0.28 states per eV and atom at the Fermi level.", "The resistivity times λ is 18.5 × 10⁻¹⁶ Ω m² in the ab plane and 15.3 along c, with a harmonic mean of 17.3."]}, "run_times": {"this_property": ["r²SCAN single point with band energies, 2 runs (7 atoms, 384 k-points): 18 s (bands at 72 k-points) and 21 s (bands at 160 k-points) on 4 vCPUs (Intel Xeon).", "r²SCAN single point with band energies (7 atoms, 384 k-points, bands at 320 k-points): 13 s on 16 vCPUs (Intel Xeon).", "BoltzTraP2, band interpolation and Boltzmann transport, 2 runs (7 atoms, 4 bands): 13 s (72 irreducible k-points) and 13 s (160 irreducible k-points) on 4 vCPUs (AMD EPYC).", "Together these used 7.8 vCPU-minutes."]}}